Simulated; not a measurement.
{"formula": "LiBaBS3", "space_group": "P2_1/c", "property": "lattice thermal conductivity", "of": {"temperature_K": 300}, "method": {"name": "the phonons' Boltzmann equation with three-phonon, four-phonon and isotope scattering, and wave-like tunnelling between branches, on forces from r²SCAN", "program": "The DFT code, phono3py 4.13 and FourPhonon 1.3, with our own scripts for the force constants", "known_error": "In our test of r²SCAN near 300 K on 7 crystals with such strongly damped phonons, it was typically a factor of 1.4 from the measured value, and mostly too low."}, "notes": ["The conductivity is a mean over directions, for the perfect lattice as it is at 0 K, whether or not that survives to this temperature.", "The force constants were fitted to the forces in 70 randomly displaced supercells, with Born charges found by perturbation theory with r²SCAN.", "The strongest bonds set the cubic forces' share, which says little of a loosely held atom.", "The carriers' medians are weighted by the heat that each mode carries, and that of the free path needn't be the product of the other two. These medians follow whichever modes still carry the heat, so more scattering can raise them.", "Branches are counted from the lowest at each wavevector.", "The phonons' mesh has 343 wavevectors, and a listed mode's share of the heat is that of all its equivalent wavevectors together. The modes nearest Γ also stand for the longer waves that the mesh misses, so their shares, and those of the lowest frequencies, depend on the mesh. The four-phonon rates are sampled at random, so the lifetime and share of a mode that is scattered mostly that way can be far off.", "Tunnelling between branches is in the conductivity, and is left out of the shares of the heat and of the medians.", "An element's sites are numbered in the order in which the structure lists them.", "Wavevectors q are in the reciprocal axes of the conventional cell.", "The remaining notes are on the crystal's structure and ground state.", "The gap in r²SCAN is typically 20 to 30% too narrow, by our tests."], "caution": "Some of these results are doubtful; see the notes after them.", "structure": {"cell": {"a": 7.616, "b": 8.716, "c": 8.715, "beta": 116.16}, "sites": [["Li", "4e", 0.1146, 0.075, 0.2072], ["Ba", "4e", 0.3139, 0.6315, 0.1894], ["B", "4e", 0.2283, 0.1586, 0.9203], ["S", "4e", 0.0138, 0.1556, 0.7112], ["S", "4e", 0.2857, 0.5158, 0.5475], ["S", "4e", 0.3825, 0.1721, 0.4896]], "relaxed_in": "r²SCAN", "starting_structure": "a measured one from the Crystallography Open Database"}, "values": {"conductivity_W_per_m_K": 0.79, "conductivity_by_axis_W_per_m_K": {"a": 0.71, "b": 0.8, "c": 0.77}, "principal_conductivities_W_per_m_K": [0.69, 0.8, 0.86], "isotopically_pure_conductivity_W_per_m_K": 0.8, "conductivity_in_100_nm_grains_W_per_m_K": 0.67, "conductivity_by_axis_within_one_100_nm_grain_W_per_m_K": {"a": 0.6, "b": 0.7, "c": 0.65}, "frequency_below_which_heat_is_carried_in_100_nm_grains_cm-1": {"50%": 37, "90%": 101}, "percent_of_heat_by_the_lowest_three_branches_in_100_nm_grains": 78, "lattice_thermal_diffusivity_mm2_per_s": 0.49, "isochoric_heat_capacity_MJ_per_m3_K": 1.59, "heat_carriers": {"median_free_path_nm": 14, "median_speed_km_per_s": 2.3, "median_lifetime_ps": 5.4, "percent_of_heat_capacity_that_carries_half_the_heat": 0.44}, "frequency_below_which_heat_is_carried_cm-1": {"50%": 32, "90%": 78}, "percent_of_heat_by_frequency_cm-1": {"0 to 20": 21, "20 to 40": 44, "40 to 60": 20, "60 to 80": 6, "80 to 100": 1, "100 to 120": 2, "120 to 140": 2, "over 140": 5}, "percent_of_heat_by_branch": {"1": 32, "2": 25, "3": 26, "4": 2, "5": 1, "6": 1, "7 to 72": 14}, "modes_that_carry_the_most_heat": [{"branch": 3, "at": "q = (0, 0, 1/7)", "equivalent_wavevectors": 2, "frequency_cm-1": 28, "speed_km_per_s": 4.6, "lifetime_ps": 13, "percent_of_heat": 4.0}, {"branch": 3, "at": "q = (1/7, 0, 0)", "equivalent_wavevectors": 2, "frequency_cm-1": 28, "speed_km_per_s": 4.2, "lifetime_ps": 12, "percent_of_heat": 3.4}, {"branch": 3, "at": "q = (0, 1/7, 0)", "equivalent_wavevectors": 2, "frequency_cm-1": 25, "speed_km_per_s": 4.4, "lifetime_ps": 13, "percent_of_heat": 3.2}, {"branch": 1, "at": "q = (1/7, 1/7, −1/7)", "equivalent_wavevectors": 4, "frequency_cm-1": 19, "speed_km_per_s": 2.5, "lifetime_ps": 17, "percent_of_heat": 2.7}, {"branch": 2, "at": "q = (0, 1/7, 0)", "equivalent_wavevectors": 2, "frequency_cm-1": 15, "speed_km_per_s": 2.7, "lifetime_ps": 26, "percent_of_heat": 2.5}, {"branch": 3, "at": "q = (1/7, 0, −1/7)", "equivalent_wavevectors": 2, "frequency_cm-1": 29, "speed_km_per_s": 3.9, "lifetime_ps": 10, "percent_of_heat": 2.5}, {"branch": 1, "at": "q = (0, 0, 1/7)", "equivalent_wavevectors": 2, "frequency_cm-1": 14, "speed_km_per_s": 2.8, "lifetime_ps": 22, "percent_of_heat": 2.4}, {"branch": 3, "at": "q = (0, 1/7, 1/7)", "equivalent_wavevectors": 4, "frequency_cm-1": 37, "speed_km_per_s": 4.2, "lifetime_ps": 5.4, "percent_of_heat": 2.2}], "heat_capacity_weighted_anharmonic_linewidth_percent_of_frequency": 6.3, "that_linewidth_without_four_phonon_scattering_percent": 3.7, "cubic_forces_at_classical_thermal_displacements_percent_of_harmonic": 19, "four_phonon_percent_of_heat_carrying_phonons_scattering": 19, "tunnelling_percent_of_conductivity": 26}, "ground_state": {"method": "r²SCAN", "program": "dft", "energy_above_hull_meV_per_atom": 0, "magnetic_order": "none"}, "notes_on_the_results": {"notes": ["The direction of the lowest principal value lies 19° from a.", "The conductivity would be 20% higher without four-phonon scattering, and unchanged in the relaxation-time approximation.", "Our own correction for the longest sound waves, which phono3py's mesh samples poorly, gives 13% of the conductivity.", "The grains' walls are taken to scatter every phonon. The conductivity in grains includes 0.20 W/(m K) of tunnelling, which was calculated again with the walls' scattering added to the modes' widths. The values by axis within one grain include tunnelling.", "Tunnelling isn't calculated again for the mean values without four-phonon scattering and with one isotope of each element, but is held at 0.20 W/(m K).", "By the fitted force constants, the lowest optical mode at Γ is 57 cm⁻¹, moving the atoms mostly along a, with 80% of its kinetic energy on Ba and 17% on S (11% on S2); and the lowest mode of the waves that double the cell, at q = (0, 1/2, 0), is 41 cm⁻¹, moving the atoms mostly along c, with 62% of its kinetic energy on Ba and 33% on S (11% on S1 and 11% on S2). A mode can be low because its atoms are heavy, so these shares needn't show which atom is held most loosely.", "At 300 K its phonons are strongly damped. Heat then also shifts their frequencies, which is left out, and can change the value by a third or more.", "A separate calculation of its harmonic spectrum, by frozen waves, found no imaginary mode at its own wavevectors."]}, "run_times": {"this_property": ["Drawing of randomly displaced supercells: 2 s on 4 vCPUs (AMD EPYC).", "r²SCAN single point, 74 runs: from 8 s (120 atoms, 2 k-points) to 47 s (120 atoms, 9 k-points) on 16 vCPUs (AMD EPYC), summing to 19 min.", "r²SCAN DFPT permittivity and Born charges with their ground state (24 atoms, 36 k-points, further k-points of its own for the field's response): 28 s on 16 vCPUs (AMD EPYC).", "phono3py and FourPhonon, phonon Boltzmann transport with three-phonon scattering and randomly sampled four-phonon processes, after a fit of force constants to given forces (24 atoms, 343 three-phonon q-points): 10 min on 16 vCPUs (AMD EPYC).", "Together these used 8.0 vCPU-hours."]}}